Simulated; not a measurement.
{"formula": "Ca2Sb2S5", "space_group": "P2_1/c", "property": "point defect", "of": {"defect": "Sb on Ca's site", "site": ["Ca", "4e", 0.1059, 0.2211, 0.3068]}, "method": {"name": "HSE06 supercell at one k-point, with the atoms held where r²SCAN+rVV10 left them after a search in PBEsol, and corrected for its size", "program": "VASP 6.6.1, with our DFT code for the band gap and the permittivities, and pydefect 0.10.1 for the correction"}, "notes": ["Charges from +3 to −3 were calculated, in a supercell of 72 atoms whose images lie 11.4 Å apart. There, at one mean-value k-point, away from Γ, VASP relaxed 29 defect structures with PBEsol, and then, with r²SCAN+rVV10, the best at each charge that the defect held. A relaxation stops, often at its first step in the second functional, once it is predicted to gain under 4 meV more in the first or 8 meV in the second, and that gain is counted. One that runs out of steps may have up to 50 meV left. The size correction (after Kumagai and Oba) uses a static permittivity of 12.1 to 19.0 by axis. Of two sites it is on the one that is lowest at a charge of +3, by 0.01 eV in PBEsol. Its other charges were started only there, and on another site its levels may differ.", "Only the nearest neighbours are listed, so longer bonds may be left out.", "The remaining notes are on the crystal's structure and ground state.", "The gap in r²SCAN+rVV10 is typically 20 to 30% too narrow, by our tests."], "caution": "Some of these results are doubtful; see the notes after them.", "structure": {"cell": {"a": 15.04, "b": 5.689, "c": 11.33, "beta": 111.17}, "sites": [["Ca", "4e", 0.1059, 0.2211, 0.3068], ["Ca", "4e", 0.3342, 0.231, 0.1672], ["Sb", "4e", 0.124, 0.7421, 0.5721], ["Sb", "4e", 0.3846, 0.6596, 0.9467], ["S", "4e", 0.0976, 0.7225, 0.2754], ["S", "4e", 0.1209, 0.191, 0.0633], ["S", "4e", 0.2983, 0.7309, 0.1581], ["S", "4e", 0.3044, 0.2206, 0.4033], ["S", "4e", 0.4998, 0.0111, 0.6534]], "relaxed_in": "r²SCAN+rVV10", "starting_structure": "a measured one from the Crystallography Open Database"}, "values": {"host_band_gap_eV": 2.14, "stable_charges": [1, 0, -1, -3], "transition_levels": [{"charges": "+1/0", "above_valence_band_eV": 1.69, "below_conduction_band_eV": 0.45}, {"charges": "0/-1", "above_valence_band_eV": 1.69, "below_conduction_band_eV": 0.45}, {"charges": "-1/-3", "above_valence_band_eV": 2.1, "below_conduction_band_eV": 0.04}]}, "ground_state": {"method": "r²SCAN+rVV10", "program": "our DFT code", "energy_above_hull_meV_per_atom": 1, "magnetic_order": "none"}, "notes_on_the_results": {"notes": ["VASP then ran HSE06 on six of the defect's structures and on the perfect cell, with the atoms held. Those are the states that were stable in r²SCAN or might become so, and the hybrid hasn't tested any other charge. The valence-band top is the perfect cell's highest level, moved by r²SCAN's step from its k-point to the true top, and the gap of 2.1 eV is HSE06's by our DFT code. These values leave out spin–orbit coupling, which narrows the ground state's gap by 0.05 eV.", "As the Fermi level rises through the gap, the defect's charge goes from +1 to 0, then −1, then −3. (+1/0) lies 1.69 eV above the valence-band top and 0.45 eV below the conduction-band bottom. (0/−1) lies 1.69 eV above the valence-band top and 0.45 eV below the conduction-band bottom. (−1/−3) lies 2.10 eV above the valence-band top and 0.04 eV below the conduction-band bottom. It takes more than one electron at once (negative U), and there the charge −2 lies 0.34 eV higher.", "Counting from the valence-band top, the study from r²SCAN+rVV10's energies, in the same gap, has (+1/0) at 1.58 eV; (0/−1) at 1.65 eV; (−1/−3) at 2.03 eV.", "At a charge of +1, it has 6 S at 2.68 to 2.86 Å, where Ca had 6 S at 2.78 to 2.88 Å. At a charge of 0, with one unpaired electron and 49% of the atoms' spin on one Sb, it has 6 S at 2.64 to 3.17 Å, where Ca had 6 S at 2.78 to 2.88 Å, and lies 0.4 Å off the site. At a charge of −1, it has 3 S at 2.52 to 2.91 Å and 1 Sb at 3.05 Å, where Ca had 6 S at 2.78 to 2.88 Å (of which 3 S are now 3.19 to 3.62 Å away), and lies 0.8 Å off the site. At a charge of −3, it has 1 S at 2.42 Å and 1 Sb at 2.87 Å, where Ca had 6 S at 2.78 to 2.88 Å (of which 5 S are now 3.23 to 4.23 Å away), and lies 1.4 Å off the site, and one S atom has moved 0.8 Å away from the defect's site.", "That near the conduction-band bottom, and at so high a charge, (−1/−3) may not lie in the gap at all, given the error of the correction for the cell's size.", "The charge 0 is stable by only 0.01 eV, which is within this method's error, so it may not be stable at all."], "on_the_method": {"known_error": "This sort of defect wasn't checked systematically, but donors' levels deeper than 0.1 eV were 0.3 eV from measured ones on average, and anion vacancies' 0.5 eV."}}, "run_times": {"this_property": ["Our DFT code, r²SCAN single point (36 atoms, 12 k-points): 28 s on 4 vCPUs (AMD EPYC).", "Our DFT code, r²SCAN single point (36 atoms, 48 k-points): 23 s on 16 vCPUs (AMD EPYC).", "Our DFT code, r²SCAN single point with band energies, 6 runs (36 atoms, 12 k-points): from 13 s (bands at 10 k-points) to 52 s (bands at 60 k-points) on 16 vCPUs (AMD EPYC), summing to 2.6 min.", "Our DFT code, HSE06 single point with band energies (36 atoms, 12 k-points, bands at 2 k-points): 3.6 min on 32 vCPUs (Intel Xeon).", "Our DFT code, r²SCAN single point with band energies (36 atoms, 30 k-points, bands at 4 k-points): 25 s on 16 vCPUs (Intel Xeon).", "Our DFT code, r²SCAN DFPT Γ-point phonons, permittivity and Born charges with their ground state (36 atoms, 18 k-points): 92 min on 16 vCPUs (Intel Xeon).", "pydefect, finite-size charge corrections, 43 runs: 1 to 5 s each on 4 vCPUs, summing to 1.7 min.", "Its runs, timed or not, include those on the perfect crystal, and the semilocal search for the defect's structures."]}}